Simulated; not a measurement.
{"film": "amorphous In–Ga–Zn oxide (In:Ga:Zn = 1:4:1)", "defect": "one added H", "method": "Plane-wave PAW DFT in VASP 6.6.1, with the potentials In_d, Ga_d_GW, Zn, O and H, at 450 eV, in a periodic amorphous cell of about 72 metal atoms, made self-consistent at the one k-point (¼, ¼, ¼). Each run begins with a rough one in PBEsol, which in a charged cell gives a BRMIX warning, as it starts from neutral atoms. Every run is a single point at a structure that r²SCAN relaxed in our DFT code, in a cell that a learned potential had quenched. A defect's structure is a minimum from a search about one site. It needn't be the lowest there, nor its charge the stable one. The cell has one defect for about 100 O, and a uniform background cancels any charge. Its O are matched to the perfect film's by the least movement, which also names any vacant site, and a distance from the defect is from the nearest of that site and its H. r²SCAN and LAK are meta-GGAs, and HSE06 is a screened hybrid. A shift is a core electron's binding energy, as XPS sees it, less its element's mean in the perfect cell. An initial-state shift has no hole, and is that of the depth of r²SCAN's 1s level, for the metals too. A shift with the hole comes from the cost in total energy of taking an electron from one atom's O 1s, In 3d, Ga 2p or Zn 2p shell and out of the cell, while the valence electrons relax, without spin, and the atoms and the other core electrons are held. That cost less the 1s level's depth is set against its mean over eight O, or two atoms of that metal, drawn at random from the perfect cell, and the difference is added to the initial-state shift. A defect's cell is aligned with the perfect one on the levels of the half of the atoms that lie furthest from the defect. The atoms described are any hydroxyl's O, the nearest metal to any H on metal and, where electrons are trapped, the nearby metal or pair of metals whose spheres gain most s electrons in r²SCAN. Beside an H, those must also match the metals that hold the electrons in our DFT code. If that leaves no O or no metal, the most changed one is added, which is that within 4 Å whose 1s level the defect moves most, up or down. In, Ga and Zn count as bonded to O within 2.65, 2.35 and 2.5 Å, and to H within 2.45, 2.2 and 2.25, and H to O within 1.3.", "film's_making": "The film is modelled by 8 cubic, periodic and stoichiometric cells of 174 atoms, with no surface and no hydrogen of their own. A learned potential cooled each from a melt, at 10 K/ps from 1,900 to 700 K, at no pressure. r²SCAN relaxed the cells to zero pressure, though a cube keeps a shear stress of about 1 GPa, and aged them: it put a vacancy (neutral, and +2) or a proton at each O, or a hydride beside each metal atom, relaxed, undid that and relaxed again, and kept any form that was over 0.04 eV lower with no O–O or metal–metal bond. A wider search can still find lower ones. A sputtered or ALD film isn't made so, and its structure may differ.", "known_errors": "An initial-state shift can have the wrong sign beside a defect: in our first 450 or so defects, r²SCAN's hole added 0.4 to 1.0 eV at a hydroxyl, and took 0.3 to 1.0 eV from a metal with trapped electrons, 0.2 ± 0.1 from a hydride's metal and 0.1 ± 0.2 from an O beside a vacancy. Beside a charged defect that was alone, with no free carriers, the shifts would be roughly 0.2 eV higher for each positive charge and lower for each negative one, which can be 100% of them, and that isn't added. The few drawn atoms leave the zero of the shifts with a hole unsure by about 0.04 eV, or 8% of a shift of 0.5 eV. In five defects' cells, a cutoff of 600 eV or four k-points moved r²SCAN's shifts by at most 0.01 eV, or 2% of their mean size. Between gases, such shifts were within about 5% of those of PySCF with all electrons, though each metal had only two or three gases. No larger cell was tried, and no second code has repeated a film.", "lab_check": "Against hydroxyls' measured O 1s shifts in eight crystalline hydroxides and oxyhydroxides, r²SCAN's were 14% (0.16 eV) off on average, mostly too small, which passes our bar of 25%. LAK's and HSE06's were 12% off. In amorphous InGaZnO₄, ZnGa₂O₄ and ZnAl₂O₄, seven separations of O 1s from a metal's line, less the same in that metal's own oxide, were 92% (0.23 eV) off in r²SCAN, which misses that bar, though the sources themselves scatter by 0.1 to 0.3 eV. The shifts of metal–metal bonds in GaSe and InSe had the right sign and were 33% too small, but are too few for a test. No shift at a vacancy or a hydride was checked.", "series": "XPS shifts: added H atoms in amorphous In–Ga–Zn oxide (In:Ga:Zn = 1:4:1)", "cell": {"name": "cell 4, site 112", "atoms_with_no_defect": "In12 Ga48 Zn12 O102", "side_Å": 12.87, "film's_density_g/cm³": 5.53}, "charge": "−1", "hydrogen_is": "a hydroxyl", "atoms_within_4_Å_of_the_defect_or_described_below,_by_their_numbers_in_this_cell,_xyz_in_Å": "H 174: 0.00 0.00 0.00; O 163: -0.53 -0.26 -0.76; O 103: 1.77 -1.05 1.13; Zn 68: -1.59 0.95 -1.96; In 7: 0.56 -1.04 -2.46; O 112: -1.80 -0.49 2.29; O 134: 2.26 -1.57 -1.31; In 4: 3.06 0.11 -0.21; O 154: 0.65 0.84 2.95; Zn 69: -3.07 -0.52 0.82; O 135: -2.93 1.38 0.21; Ga 37: 1.86 -2.73 0.18; O 120: -0.14 2.32 -2.36; Ga 54: 1.38 -0.92 2.88; Ga 53: -1.19 1.02 3.07; O 124: -1.54 -0.89 -3.01; In 1: 2.05 2.36 -1.64; O 131: 0.38 -3.47 1.08; O 106: -2.70 -2.48 0.00; Ga 31: -2.38 2.97 0.96; O 90: -0.82 3.86 0.44", "about_this_form": ["Its H is bonded as at charge +1, and metals nearby trap the two further electrons. Except in Ga-rich films with no In, such forms nearly always lie over their site's form at +1 in HSE06, even with the Fermi level at the conduction edge."], "atoms": [{"line": "O 1s of atom 163", "is": "a hydroxyl's O", "neighbours_(and_how_many_O_each_metal_has)": "Zn at 2.01 Å (4 O), In at 2.16 Å (5 O); H at 0.966 Å", "from_the_defect_Å": 0.97, "in_the_perfect_film": "In at 2.03 Å (6 O), In at 2.07 Å (6 O), In at 2.22 Å (5 O)", "moved_from_there_Å": 2.32, "initial-state_shift_in_r²SCAN_eV": 0.04, "of_which_the_change_from_the_perfect_film_eV": 0.74, "shift_with_the_hole_eV": {"r²SCAN": 0.54, "LAK": 0.68, "HSE06": 0.54}}, {"line": "In 3d of atom 1", "is": "a metal with a share of the trapped electrons", "neighbours": "O at 2.22, 2.31, 2.32 and 2.45 Å; nearest metal In at 2.84 Å", "from_the_defect_Å": 3.53, "in_the_perfect_film": "O at 2.03, 2.13, 2.22, 2.26, 2.41 and 2.41 Å; nearest metal Ga at 3.00 Å", "moved_from_there_Å": 0.28, "s_electrons_gained_in_r²SCAN": 0.23, "initial-state_shift_in_r²SCAN_eV": 0.46, "of_which_the_change_from_the_perfect_film_eV": 0.03, "shift_with_the_hole_eV": {"r²SCAN": -0.1, "LAK": -0.06, "HSE06": -0.15}}, {"line": "In 3d of atom 4", "is": "a metal with a share of the trapped electrons", "neighbours": "O at 2.15, 2.16, 2.19, 2.39 and 2.43 Å; nearest metal In at 2.84 Å", "from_the_defect_Å": 3.07, "in_the_perfect_film": "O at 2.07, 2.13, 2.15, 2.16, 2.31 and 2.48 Å; nearest metal Ga at 3.06 Å", "moved_from_there_Å": 0.26, "s_electrons_gained_in_r²SCAN": 0.06, "initial-state_shift_in_r²SCAN_eV": 0.28, "of_which_the_change_from_the_perfect_film_eV": 0.58, "shift_with_the_hole_eV": {"r²SCAN": -0.18, "LAK": -0.22, "HSE06": -0.22}}], "other_atoms_within_4_Å": {"columns": "the atom (and its neighbours), its distance from the defect in Å, its initial-state shift in r²SCAN, and the change in that from the perfect film, in eV", "rows": ["O 103 (InGa2) 2.35 -0.43 0.23", "Zn 68 (4 O) 2.70 0.09 -0.04", "In 7 (5 O) 2.73 -0.20 0.12", "O 112 (Ga2Zn) 2.96 0.26 0.03", "O 134 (In2Ga) 3.05 -0.34 0.25", "O 154 (Ga3) 3.13 0.60 0.02", "Zn 69 (4 O) 3.22 0.16 -0.09", "O 135 (Ga2Zn, was Ga2Zn2) 3.24 0.09 -0.28", "Ga 37 (5 O) 3.31 -0.49 0.20", "O 120 (InGaZn2) 3.31 -0.14 0.03", "Ga 54 (4 O) 3.32 -0.10 0.10", "Ga 53 (4 O) 3.45 0.44 0.03", "O 124 (In2Zn2, was In2Zn) 3.49 -0.26 0.14", "O 131 (Ga2Zn) 3.65 -0.25 0.05", "O 106 (In2GaZn) 3.67 0.22 0.11", "Ga 31 (4 O) 3.92 0.30 -0.05", "O 90 (Ga2Zn) 3.97 0.46 0.00"]}, "initial-state_shifts_in_r²SCAN_of_the_cell's_101_O_other_than_a_hydroxyl's": {"mean_change_from_the_perfect_film_of_the_10_within_4_Å_eV": 0.06, "greatest_eV": {"here": 0.88, "at_the_same_sites_in_the_perfect_film": 0.89}, "number_over_+0.8_eV": {"here": 4, "at_the_same_sites_in_the_perfect_film": 3}}, "rough_addition_to_the_shifts_beside_the_defect_if_it_were_alone,_with_no_background_or_free_carriers,_as_a_point_charge_in_the_film's_calculated_static_permittivity_eV": -0.22, "mean_seconds_for_one_hole_on_16_vCPUs,_with_the_last_two_starting_from_r²SCAN's_orbitals": {"the start in PBEsol": 445, "r²SCAN": 494, "LAK": 659, "HSE06": 3827}, "run_times": ["r²SCAN ground state, with core levels and field gradients, in VASP, 2 runs (174 to 175 atoms): 698 to 909 s each on 16 vCPUs (Intel Xeon).", "single points with a core hole in r²SCAN, then LAK, then HSE06, in VASP, 3 runs (175 atoms): 4,926 to 6,237 s each on 16 vCPUs (AMD EPYC, Intel Xeon).", "LAK ground state, with core levels and field gradients, in VASP (175 atoms): 918 s on 16 vCPUs (AMD EPYC).", "HSE06 ground state, with core levels and field gradients, in VASP (175 atoms): 3,942 s on 16 vCPUs (AMD EPYC)."]}